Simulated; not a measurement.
{"formula": "CdSnAsP", "space_group": "I2_12_12_1", "property": "lattice thermal conductivity", "of": {"temperature_K": 600}, "method": {"name": "the phonons' Boltzmann equation with three-phonon, four-phonon and isotope scattering, and wave-like tunnelling between branches, on forces from r²SCAN+rVV10", "program": "The DFT code, phono3py 4.13 and FourPhonon 1.3, with our own scripts for the force constants", "known_error": "In our test of r²SCAN near 300 K on 44 crystals that are bonded in three dimensions, it lay typically 13% above single crystals' measured values and 50% above polycrystals', and one in ten was off by a factor of 2."}, "notes": ["As and P are ordered here on sites with like surroundings, over which a real sample may mix them at random. The conductivity is the ordered model's. Scattering by disorder is left out, so the disordered alloy's may be several times lower, above all where it mixes unlike masses.", "The conductivity is a mean over directions, for the perfect lattice as it is at 0 K, whether or not that survives to this temperature.", "The force constants were fitted to the forces in 178 randomly displaced supercells, with Born charges found by perturbation theory with r²SCAN.", "The strongest bonds set the cubic forces' share, which says little of a loosely held atom.", "The carriers' medians are weighted by the heat that each mode carries, and that of the free path needn't be the product of the other two. These medians follow whichever modes still carry the heat, so more scattering can raise them.", "Branches are counted from the lowest at each wavevector.", "The phonons' mesh has 1,210 wavevectors, and a listed mode's share of the heat is that of all its equivalent wavevectors together. The modes nearest Γ also stand for the longer waves that the mesh misses, so their shares, and those of the lowest frequencies, depend on the mesh. The four-phonon rates are sampled at random, so the lifetime and share of a mode that is scattered mostly that way can be far off.", "Tunnelling between branches is in the conductivity, and is left out of the shares of the heat and of the medians.", "The grains' walls are taken to scatter every phonon. The values by axis within one grain have the bulk crystal's tunnelling.", "Wavevectors q are in the reciprocal axes of the conventional cell.", "The values leave out spin–orbit coupling."], "caution": "The crystal's structure or ground state is in some doubt; see the notes after the results.", "structure": {"cell": {"a": 5.967, "b": 6.04, "c": 11.78}, "sites": [["Cd", "4c", 0, 0.25, 0.1157], ["Sn", "4c", 0, 0.25, 0.6237], ["As", "4a", 0.2479, 0, 0.25], ["P", "4b", 0.25, 0.5122, 0]], "relaxed_in": "r²SCAN+rVV10", "starting_structure": "a calculated one, made by putting other elements into a structure from the Materials Project or the Crystallography Open Database and relaxing it with the learned potential PET-OMat"}, "values": {"conductivity_W_per_m_K": 4.4, "conductivity_by_axis_W_per_m_K": {"a": 4.2, "b": 4.7, "c": 4.4}, "isotopically_pure_conductivity_W_per_m_K": 4.5, "conductivity_in_100_nm_grains_W_per_m_K": 2.1, "conductivity_by_axis_within_one_100_nm_grain_W_per_m_K": {"a": 2.1, "b": 2.3, "c": 2.0}, "frequency_below_which_heat_is_carried_in_100_nm_grains_cm-1": {"50%": 41, "90%": 105}, "percent_of_heat_by_the_lowest_three_branches_in_100_nm_grains": 65, "lattice_thermal_diffusivity_mm2_per_s": 2.9, "isochoric_heat_capacity_MJ_per_m3_K": 1.53, "heat_carriers": {"median_free_path_nm": 130, "median_speed_km_per_s": 2.2, "median_lifetime_ps": 56, "percent_of_heat_capacity_that_carries_half_the_heat": 0.49}, "frequency_below_which_heat_is_carried_cm-1": {"50%": 31, "90%": 77}, "percent_of_heat_by_frequency_cm-1": {"0 to 20": 20, "20 to 40": 52, "40 to 60": 13, "60 to 80": 6, "80 to 100": 3, "100 to 120": 3, "over 120": 3}, "percent_of_heat_by_branch": {"1": 31, "2": 29, "3": 22, "4": 1, "5": 2, "6": 2, "7 to 24": 13}, "modes_that_carry_the_most_heat": [{"branch": 3, "at": "q = (0, 0, 1/5)", "equivalent_wavevectors": 2, "frequency_cm-1": 23, "speed_km_per_s": 4.0, "lifetime_ps": 160, "percent_of_heat": 3.8}, {"branch": 3, "at": "q = (1/11, 1/11, 0)", "equivalent_wavevectors": 4, "frequency_cm-1": 31, "speed_km_per_s": 4.2, "lifetime_ps": 92, "percent_of_heat": 3.7}, {"branch": 3, "at": "q = (0, 1/11, 0)", "equivalent_wavevectors": 2, "frequency_cm-1": 21, "speed_km_per_s": 4.1, "lifetime_ps": 150, "percent_of_heat": 3.2}, {"branch": 3, "at": "q = (1/11, 0, 0)", "equivalent_wavevectors": 2, "frequency_cm-1": 20, "speed_km_per_s": 3.9, "lifetime_ps": 160, "percent_of_heat": 3.2}, {"branch": 3, "at": "q = (0, 1/11, 1/5)", "equivalent_wavevectors": 4, "frequency_cm-1": 33, "speed_km_per_s": 4.2, "lifetime_ps": 50, "percent_of_heat": 2.1}, {"branch": 2, "at": "q = (0, 0, 1/5)", "equivalent_wavevectors": 2, "frequency_cm-1": 15, "speed_km_per_s": 2.5, "lifetime_ps": 190, "percent_of_heat": 1.9}, {"branch": 1, "at": "q = (1/11, 0, 0)", "equivalent_wavevectors": 2, "frequency_cm-1": 12, "speed_km_per_s": 2.4, "lifetime_ps": 240, "percent_of_heat": 1.8}, {"branch": 2, "at": "q = (1/11, 1/11, 1/5)", "equivalent_wavevectors": 8, "frequency_cm-1": 19, "speed_km_per_s": 2.0, "lifetime_ps": 110, "percent_of_heat": 1.8}], "heat_capacity_weighted_anharmonic_linewidth_percent_of_frequency": 2.5, "cubic_forces_at_classical_thermal_displacements_percent_of_harmonic": 26, "four_phonon_percent_of_heat_carrying_phonons_scattering": 30, "tunnelling_percent_of_conductivity": 2}, "ground_state": {"method": "r²SCAN+rVV10", "program": "dft", "energy_above_hull_meV_per_atom": 4, "magnetic_order": "none"}, "notes_on_the_results": {"notes": ["The conductivity would be 54% higher without four-phonon scattering, and 1% lower in the relaxation-time approximation.", "Our own correction for the longest sound waves, which phono3py's mesh samples poorly, gives 15% of the conductivity.", "Tunnelling isn't calculated again for the mean values without four-phonon scattering, with one isotope of each element and in grains, but is held at 0.10 W/(m K).", "By the fitted force constants, the lowest optical mode at Γ is 48 cm⁻¹, with 64% of its kinetic energy on Cd, 16% on Sn and 14% on As; and the lowest mode of the waves that double the cell, at the zone-boundary point q = (0, 0, 1), is 40 cm⁻¹, with 71% of its kinetic energy on Cd and 26% on As.", "A separate calculation of its harmonic spectrum, by frozen waves, found no imaginary mode at its own wavevectors.", "The remaining notes are on the crystal's structure and ground state.", "In r²SCAN+rVV10, a gap as narrow as this crystal's is often half the real one, or less."]}, "run_times": {"this_property": ["Drawing of randomly displaced supercells: 1 s on 4 vCPUs (Intel Xeon).", "r²SCAN+rVV10 single point, 182 runs: from 11 s (32 atoms, 16 k-points) to 70 s (40 atoms, 60 k-points) on 16 vCPUs (AMD EPYC), summing to 77 min.", "r²SCAN DFPT permittivity and Born charges with their ground state (8 atoms, 200 k-points, further k-points of its own for the field's response): 2.2 min on 16 vCPUs (AMD EPYC).", "phono3py and FourPhonon, phonon Boltzmann transport with three-phonon scattering and randomly sampled four-phonon processes, after a fit of force constants to given forces (8 atoms, 1,210 three-phonon q-points): 3.6 min on 16 vCPUs (AMD EPYC).", "Together these used 22 vCPU-hours."]}}